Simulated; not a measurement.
{"formula": "Cu2SiTe3", "space_group": "Cc", "property": "point defect", "of": {"defect": "P on Si's site"}, "method": {"name": "HSE06 supercell at one k-point, with the atoms held where r²SCAN+rVV10 left them after a search in PBEsol, and corrected for its size", "program": "VASP 6.6.1, with our DFT code for the band gap and the permittivities, and pydefect 0.10.1 for the correction"}, "notes": ["Charges from +1 to −1 were calculated, in a supercell of 48 atoms whose images lie 11.0 Å apart. There, at one mean-value k-point, away from Γ, VASP relaxed twelve defect structures with PBEsol, and then, with r²SCAN+rVV10, the best at each charge that the defect held. A relaxation stops, often at its first step in the second functional, once it is predicted to gain under 4 meV more in the first or 8 meV in the second, and that gain is counted. One that runs out of steps may have up to 50 meV left. The size correction (after Kumagai and Oba) uses a static permittivity of 11.8 to 14.0 by axis, from our DFT code's perturbation theory with r²SCAN. That functional gives this crystal a direct gap of only 0.52 eV, so the permittivity is a rough one, from a coarse k-mesh that avoids the points of high symmetry.", "Only the nearest neighbours are listed, so longer bonds may be left out.", "The remaining notes are on the crystal's structure and ground state.", "The ground state's two gaps alone don't show whether spin–orbit coupling has inverted the bands.", "r²SCAN+rVV10 puts Cu's and Ag's filled d levels too high, so such a compound's gap is typically 0.6 to 1.1 eV too narrow, and can close.", "With spin–orbit coupling a gap in r²SCAN+rVV10 is usually too narrow, unless the bands are inverted, so it needn't be nearer the real one than the gap without."], "caution": "Some of these results are doubtful; see the notes after them.", "structure": {"cell": {"a": 7.191, "b": 12.532, "c": 7.208, "beta": 108.97}, "sites": [["Cu", "4a", 0, 0.0851, 0], ["Cu", "4a", 0.0127, 0.2534, 0.5045], ["Si", "4a", 0.0219, 0.415, 0.0201], ["Te", "4a", 0.3799, 0.084, 0.1345], ["Te", "4a", 0.3858, 0.2481, 0.6329], ["Te", "4a", 0.391, 0.4151, 0.1265]], "relaxed_in": "r²SCAN+rVV10", "starting_structure": "a calculated one from the Materials Project"}, "values": {"host_band_gap_eV": 0.87}, "ground_state": {"method": "r²SCAN+rVV10", "program": "our DFT code", "energy_above_hull_meV_per_atom": 21, "magnetic_order": "none"}, "notes_on_the_results": {"notes": ["VASP then ran HSE06 on three of the defect's structures and on the perfect cell, with the atoms held. Those are the states that were stable in r²SCAN or might become so, and the hybrid hasn't tested any other charge. The valence-band top is the perfect cell's highest level, moved by r²SCAN's step from its k-point to the true top, and the gap of 0.9 eV is HSE06's by our DFT code. These values leave out spin–orbit coupling, which narrows the ground state's gap by 0.15 eV.", "A carrier is widely spread in the hybrid. In so small a cell its exchange with itself and the size correction then make its level too deep, so that isn't settled.", "As the Fermi level rises through the gap, the defect's charge seems to go from +1 to −1. (+1/−1) isn't settled, and came out 0.07 eV above the valence-band top and 0.80 eV below the conduction-band bottom. It takes more than one electron at once, but there the charge 0 lies 0.05 eV higher by a hydrogen-like estimate, so near that a negative U isn't shown.", "Counting from the valence-band top, the study from r²SCAN+rVV10's energies, in the same gap, has (0/−1) shallow, about 0.027 eV from the valence-band top by a hydrogen-like model. Not all of that study's levels are settled.", "At a charge of +1, it has 4 Te at 2.52 to 3.02 Å, where Si had 4 Te at 2.51 to 2.63 Å. At a charge of −1, it has 3 Te at 2.52 to 2.70 Å and 2 Cu at 2.76 to 2.84 Å, where Si had 4 Te at 2.51 to 2.63 Å (of which 1 Te is now 4.12 Å away), and lies 1.6 Å off the site.", "In HSE06 some of the charge is in a band at a charge of 0, so that state is left out.", "At a charge of +1 a carrier has a wide orbital, which in so small a cell gains up to 0.11 eV too much by exchange with itself, so it may be bound that much less.", "These further numbers aren't settled. A state at a charge of 0 isn't counted, since some of the charge is in a band. If it is counted, then by HSE06's own states, at +1, 0 and −1, (0/−1) lies 0.18 eV above the valence-band top. The energy of so spread a hole depends on the cell. At its one k-point, the perfect crystal's highest filled level lies 0.07 eV below the valence-band top, and the hole gains up to 0.11 eV by exchange with itself.", "The remaining notes are on the crystal's structure and ground state.", "Only estimates put some other structures of this formula higher, so one may still be lower. They rest on stored DFT results in our DFT code's r²SCAN, shifted by a fit to the scale of our DFT code's r²SCAN+rVV10. Only the shift depends on structures that a learned potential relaxed."], "on_the_method": {"known_error": "Twenty donors' levels were 0.13 eV from measured ones on average, but the eight deeper than 0.1 eV were 0.3 off and the worst 1.2."}}, "run_times": {"this_property": ["Our DFT code, r²SCAN single point (12 atoms, 36 k-points): 15 s on 4 vCPUs (Intel Xeon 6975P-C).", "Our DFT code, r²SCAN single point (12 atoms, 135 k-points): 18 s on 16 vCPUs (AMD EPYC).", "Our DFT code, r²SCAN single point with band energies (12 atoms, 80 k-points, bands at 146 k-points): 3 s on one H100 GPU.", "Our DFT code, r²SCAN single point with band energies (12 atoms, 80 k-points, bands at 37 k-points): 42 s on 4 vCPUs (Intel Xeon Platinum 8488C).", "Our DFT code, r²SCAN single point with band energies (12 atoms, 80 k-points, bands at 15 k-points): 9 s on 16 vCPUs (AMD EPYC).", "Our DFT code, HSE06 single point with band energies (12 atoms, 60 k-points, bands at 4 k-points): 4.3 min on 16 vCPUs (AMD EPYC).", "Our DFT code, HSE06 single point (12 atoms, 60 k-points): 3.3 min on 16 vCPUs (AMD EPYC).", "Our DFT code, r²SCAN single point with band energies (12 atoms, 4×4×4 k-mesh, bands at 4 k-points): 17 s on 4 vCPUs (Intel Xeon 6975P-C).", "Our DFT code, r²SCAN DFPT permittivity and Born charges with their ground state (12 atoms, 3×3×3 k-mesh): 14 min on 4 vCPUs (Intel Xeon 6975P-C).", "Our DFT code, r²SCAN DFPT Γ-point phonons with their ground state (12 atoms, 3×3×3 k-mesh): 40 min on 16 vCPUs (Intel Xeon).", "pydefect, finite-size charge corrections, 14 runs: 2 to 5 s each on 4 vCPUs (AMD EPYC), summing to 37 s.", "Its runs, timed or not, include those on the perfect crystal, and the semilocal search for the defect's structures."]}}